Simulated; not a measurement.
{"property": "migration barrier of a dopant or an impurity", "host": "GaSb", "host_structure": "zinc-blende", "guest": "Hf", "defect": "interstitial Hf", "charge": 2, "unpaired_electrons": 2, "choice_of_charge": "A rough first look in r²SCAN tried the charges +2, +1 and 0, and set aside 0, for which it had no lowest form that held its carriers. This one was taken as the lowest of the rest over part of the gap. It needn't be the stable one at a given Fermi level.", "definition": "The highest point of the lowest path that was found on which the guest can travel without end in at least one direction, counted from the defect's lowest form (a form is a relaxed local minimum), at a fixed charge and spin. As for diffusion in equilibrium, the path needn't pass through that form, though a guest that starts there has to get out of it first. The guest may take a host atom's site while that atom stays beside it (within 3.3 Å for the lowest form, unless the path has a lower one, and about 4.7 Å on the way, or 0.3 Å more in the larger cell). It leaves out the energy to form the defect, and any trapping at others.", "method": "Plane-wave PAW DFT in our DFT code, on the host's r²SCAN lattice, with the supercell fixed and all atoms free. Forms were relaxed from many starts and joined by climbing-image elastic bands, in r²SCAN at 420 eV, in 64 sites with 2×2×2 k-points. The search then went on from its low forms and hops in 128 sites with one mean-value k-point. In all it took 157 relaxations and 104 bands in r²SCAN. r²SCAN's barrier is from single points on the deciding structures, at 520 eV with 2×2×2 k-points. HSE06's adds to each of those the change from r²SCAN to HSE06 in the 64-site cell, where both relaxed the forms and the bands. HSE06 had no search of its own. The number of unpaired electrons was held, and a path on which it changes could be lower. A charged cell has a uniform background, and no correction, which would nearly cancel in a barrier. There is no zero-point, thermal, spin–orbit or added dispersion term.", "known_errors": "Against measured barriers of interstitials, r²SCAN missed 13 in covalent semiconductors, mostly silicon, by 0.11 eV on average (at worst 0.75 too low); 5 of H, Li and He in TiO₂, SnO₂ and In₂O₃ by 0.42 eV on average (at worst 1.15 too low); and 10 loosely measured ones, most in nitrides, by 0.43 eV on average (at worst 1.15 too low). HSE06 did about as well. None was of a halogen or in HfO₂, ZrO₂ or Al₂O₃, and a measured barrier can include trapping or be along a harder direction. The search can miss a lower form or path. A second one, with other random starts and twice the effort, moved 3 of 97 barriers by over 0.1 eV. VASP, on the same structures, came within 0.02 eV of 18 r²SCAN barriers of closed-shell defects in hosts with a gap, on average, and 0.11 at worst.", "doubts": ["Some of these results are doubtful; see the notes after them."], "migration_barrier_eV": {"r2SCAN": 1.6, "HSE06": null}, "r2SCAN_barrier_is_for_travel": "in all three dimensions", "why_null": {"HSE06": "Its elastic band in the smaller cell didn't converge to a saddle."}, "directions": {"about": "These are r²SCAN's as relaxed, and those by extent count from form A. Directions and planes are in the conventional cell, and stand for their equivalents, which together may span more dimensions than one path does. All but the lowest had a lighter search, and so are upper bounds.", "r2SCAN_barriers_by_extent_of_travel_eV": {"in all three dimensions": 1.58}}, "path": {"about": "Structures and energies here are r²SCAN's as relaxed, before the final single points, and energies count from form A. A letter stands for all of a form's copies by symmetry, and a hop may be taken either way. Up to five of the lowest forms are listed, with those on the path. Other atoms than those named may lie well off their sites.", "forms": {"A": {"r2SCAN_energy_eV": 0.0, "is": "Hf between the sites. Nearest to the guest are 4 Ga at 2.75 to 2.87 Å and 6 Sb at 3.04 to 3.18 Å."}, "B": {"r2SCAN_energy_eV": 0.73, "is": "Hf between the sites. Nearest to the guest are 1 Ga at 2.77 Å, 4 Sb at 2.81 to 2.83 Å and 5 Ga at 3.18 to 3.37 Å."}, "C": {"r2SCAN_energy_eV": 1.05, "is": "Hf on a site of Ga, with a displaced Ga atom 2.7 Å from it. Nearest to the guest are 1 Ga at 2.70 Å and 4 Sb at 2.80 to 2.82 Å."}, "D": {"r2SCAN_energy_eV": 1.43, "is": "Hf on a site of Ga, with a displaced Ga atom 2.8 Å from it. Nearest to the guest are 1 Ga at 2.77 Å and 4 Sb at 2.80 to 2.84 Å."}}, "hops": [{"hop": 1, "between": ["A", "B"], "largest_moves": "Hf by 2.5 Å", "r2SCAN_energies_along_it_eV": [0.06, 0.04, 0.68, 1.58, 1.14, 0.79, 0.79], "is_the_highest": true, "its_moments_or_occupations_change_on_the_way": true}], "a_sequence_of_hops_that_repeats": [1, 1], "at_the_highest_saddle": "Nearest to the guest are 3 Ga at 2.72 to 2.79 Å and 3 Sb at 2.78 to 2.81 Å."}, "other_spins_with_energies_over_this_lowest_form": [{"unpaired_electrons": 0, "is_a_closed_shell": true, "lowest_form_eV": {"r2SCAN": 0.18}, "top_of_its_path_eV": {"r2SCAN": 1.38}}], "r2SCAN_as_relaxed_by_sites_in_the_supercell_eV": {"64": 1.61, "128": 1.58, "64, for the larger cell's form and saddle": 1.6}, "structures": {"about": "The cells are the host's r²SCAN ones. The atoms are those within 4.5 Å of the guest, in Å from it, as r²SCAN relaxed them. The saddle needn't lie beside the lowest form.", "space_group": "F-43m (216)", "conventional_cell_ang": [[6.132, 0.0, 0.0], [0.0, 6.132, 0.0], [0.0, 0.0, 6.132]], "supercell_ang": [[0.0, 12.265, 12.265], [12.265, 0.0, 12.265], [12.265, 12.265, 0.0]], "lowest_form": ["Hf 0.00 0.00 0.00", "Ga 1.62 -1.62 1.53", "Ga 1.62 1.53 -1.62", "Ga -1.53 -1.64 -1.65", "Ga -1.64 1.67 1.66", "Sb -3.04 0.02 0.02", "Sb -0.02 0.03 3.07", "Sb -0.02 3.08 0.02", "Sb 0.00 -3.18 -0.02", "Sb 0.00 -0.01 -3.18", "Sb 3.18 -0.01 -0.01"], "highest_saddle": ["Hf 0.00 0.00 0.00", "Ga 0.84 -2.47 0.79", "Ga 0.84 0.80 -2.47", "Sb -0.89 -0.76 2.52", "Sb -0.88 2.52 -0.77", "Ga -2.55 0.81 0.80", "Sb 2.58 -0.79 -0.79", "Sb 2.25 2.26 2.25", "Ga -2.35 -2.27 -2.27", "Sb -0.80 -0.78 -3.84", "Sb -0.80 -3.84 -0.78", "Ga 0.75 0.82 3.91", "Ga 0.75 3.92 0.82", "Sb -3.96 -0.77 -0.77", "Ga 3.95 0.81 0.81"]}, "notes_on_the_results": {"doubts": ["If the spin changes on the way, to 0 unpaired electrons, the barrier in r²SCAN could be as low as 1.38 eV. The crossing between the spins wasn't calculated."]}, "warnings_in_any_run_including_those_set_aside": {"cutoff_below_recommended": "The cutoff of 420 eV is below the recommended 500 eV.", "changed_orbitals": "An atom's p, d or f electrons moved to other orbitals or atoms between two SCF runs.", "changed_spin": "The magnetic moment of an atom or the cell changed by 0.2 Bohr magnetons between two SCF runs.", "lost_moment": "An atom or the cell lost its initial magnetic moment.", "neb_electronic_states": "The barrier may be based on energies from two different electronic states.", "neb_end_point": "The last end point has a residual force of 0.148 eV/Å, so the barrier from this end point is underestimated.", "gap_may_close": "The band gap may be spurious or overestimated because this calculation uses exact exchange with too few k-points."}, "run_times": ["a first look at one charge, with several r²SCAN relaxations side by side, in our DFT code (65 atoms): 1,992 s on 16 vCPUs (AMD EPYC).", "a stretch of the search, which is many r²SCAN relaxations and elastic bands, in our DFT code, 6 runs (65 to 129 atoms): 1,893 to 6,765 s each on 32 vCPUs (AMD EPYC).", "r²SCAN single point, in our DFT code, 6 runs (65 atoms): 43 to 116 s each on 16 vCPUs (AMD EPYC).", "a stretch of the search, which is many r²SCAN relaxations and elastic bands, in our DFT code, 9 runs (65 to 129 atoms): 4,433 to 7,088 s each on 16 vCPUs (AMD EPYC).", "r²SCAN single point, at the higher cutoff and on the finer mesh, in our DFT code, 7 runs (129 atoms): 187 to 605 s each on 16 vCPUs (AMD EPYC, Intel Xeon).", "relaxations in r²SCAN and then in HSE06, in our DFT code, 3 runs (65 atoms): 389 to 1,368 s each on 16 vCPUs (AMD EPYC).", "elastic bands in r²SCAN and then in HSE06, with their ends' relaxations, in our DFT code, 6 runs (65 atoms): 1,205 to 3,940 s each on 32 vCPUs (AMD EPYC, Intel Xeon).", "HSE06 single point, in our DFT code, 2 runs (65 atoms): 259 to 1,063 s each on 16 vCPUs (AMD EPYC).", "r²SCAN single points that test a closed shell against spin-polarised states, in our DFT code (129 atoms): 627 s on 16 vCPUs (AMD EPYC).", "r²SCAN and HSE06 single points that test a closed shell against spin-polarised states, in our DFT code, 2 runs (65 atoms): 1,836 to 2,262 s each on 16 vCPUs (AMD EPYC).", "r²SCAN and HSE06 single points that test a closed shell against spin-polarised states, in our DFT code, 2 runs (65 atoms): 2,195 to 3,004 s each on 32 vCPUs (AMD EPYC)."]}